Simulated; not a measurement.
{"formula": "Cu2TiTe3", "space_group": "C2/m", "property": "Seebeck coefficient against doping and temperature", "of": {"carriers": "holes"}, "method": {"name": "Boltzmann equation at a constant relaxation time, on HSE06's bands with spin–orbit coupling, as our own script fitted them to its levels and r²SCAN's", "program": "The DFT code and BoltzTraP2 26.3.1", "known_error": "In our tests on five undoped semimetals at 300 K, it had the wrong sign in two, and missed the measured coefficients by 8 to 79 μV/K, while it gave another, Fe₂VAl, a false gap of about 1 eV. In later tests with the DFT code on ScAs and WSi₂, whose bands overlap by over 1 eV, it had the right signs, and missed their small coefficients by up to 7 μV/K. In our tests on 16 doped crystals with gaps under 1 eV in r²SCAN, it missed 66 measured coefficients by 20 μV/K in the median, and nine in ten by under 70."}, "notes": ["BoltzTraP2 interpolated the bands from 356 k-points that symmetry leaves distinct, and misses further points near the edges by about 1 meV.", "The undoped values hang on the gap, and the coefficient above all on the assumption that electrons and holes have the same relaxation time. At 300 K they hold only for a perfect crystal, since a real one's defects can outnumber so few carriers.", "Each mass is that of one parabolic band with as many holes and the same conductivity or Seebeck coefficient. Those are of the holes alone, and count the undoped crystal's own among them.", "The values without an axis are for grains of all orientations side by side. In so low a symmetry the axes are the conductivity's principal ones, which are found anew at each doping and temperature.", "While one sign of carrier conducts, the coefficient depends on how the relaxation time changes with energy, and not on its length. The second set of values has scattering in proportion to the density of states, which in doped crystals missed measurements by more, nearly always falling short, and sometimes had the wrong sign.", "The highest power factor is sought among the dopings of 10¹⁷ to 10²¹ per cm³ that give the coefficient the carriers' own sign, and leave the Fermi level within 0.5 eV of the gap.", "Doping only moves the Fermi level in the static crystal's bands, which is crude at 10²¹ per cm³. Phonon drag and polarons are left out, and whether the crystal can be so doped or so heated isn't calculated.", "The remaining notes are on the crystal's structure and ground state.", "r²SCAN puts Cu's and Ag's filled d levels too high, so such a compound's gap is typically 0.6 to 1.1 eV too narrow, and can close."], "caution": "Some of these results are doubtful; see the notes after them.", "values": {"net_doping_per_cm3": [1e+18, 1e+19, 1e+20, 1e+21], "seebeck_coefficient_microvolt_per_K": {"300 K": [452, 263, 111, 35], "600 K": [97, 291, 188, 63], "900 K": [53, 114, 221, 87]}, "seebeck_coefficient_with_scattering_by_density_of_states_microvolt_per_K": {"300 K": [383, 195, 54, 17], "600 K": [183, 252, 122, 31], "900 K": [102, 137, 159, 44]}, "seebeck_coefficient_by_axis_microvolt_per_K": {"best conducting": {"300 K": [446, 256, 97, 35], "600 K": [63, 267, 169, 64], "900 K": [11, 73, 202, 93]}, "second": {"300 K": [469, 280, 137, 29], "600 K": [227, 356, 209, 52], "900 K": [155, 220, 241, 72]}, "third": {"300 K": [448, 266, 131, 46], "600 K": [34, 262, 229, 79], "900 K": [54, 89, 252, 100]}}, "conductivity_over_relaxation_time_1e18_per_ohm_m_s": {"300 K": [0.054, 0.52, 4.7, 36], "600 K": [0.3, 0.55, 4.3, 34], "900 K": [1.4, 1.5, 4.2, 33]}, "conductivity_over_relaxation_time_by_axis_1e18_per_ohm_m_s": {"best conducting": {"300 K": [0.11, 1.1, 8.9, 49], "600 K": [0.58, 1.0, 7.5, 49], "900 K": [2.6, 2.7, 6.9, 48]}, "second": {"300 K": [0.038, 0.37, 3.9, 38], "600 K": [0.21, 0.45, 4.0, 36], "900 K": [1.0, 1.2, 4.1, 32]}, "third": {"300 K": [0.014, 0.13, 1.2, 20], "600 K": [0.12, 0.18, 1.4, 19], "900 K": [0.62, 0.64, 1.7, 18]}}, "undoped_seebeck_coefficient_microvolt_per_K": {"300 K": 118, "600 K": 46, "900 K": 45}, "undoped_seebeck_coefficient_with_scattering_by_density_of_states_microvolt_per_K": {"300 K": 382, "600 K": 152, "900 K": 97}, "undoped_seebeck_coefficient_by_axis_microvolt_per_K": {"best conducting": {"300 K": 112, "600 K": 12, "900 K": 4}, "second": {"300 K": 205, "600 K": 153, "900 K": 146}, "third": {"300 K": 19, "600 K": 28, "900 K": 52}}, "undoped_conductivity_over_relaxation_time_1e18_per_ohm_m_s": {"300 K": 0.0049, "600 K": 0.29, "900 K": 1.4}, "undoped_conductivity_over_relaxation_time_by_axis_1e18_per_ohm_m_s": {"best conducting": {"300 K": 0.01, "600 K": 0.56, "900 K": 2.6}, "second": {"300 K": 0.0028, "600 K": 0.19, "900 K": 1.0}, "third": {"300 K": 0.0019, "600 K": 0.12, "900 K": 0.62}}, "undoped_carriers_of_each_sign_per_cm3": {"300 K": 5.5e+16, "600 K": 3.6e+18, "900 K": 2e+19}, "fermi_level_below_the_valence_band_top_eV": {"300 K": [-0.07, 0.0, 0.09, 0.34], "600 K": [-0.13, -0.08, 0.06, 0.33], "900 K": [-0.13, -0.11, 0.01, 0.32]}, "conductivity_mass_in_electron_masses": {"300 K": [0.53, 0.54, 0.6, 0.79], "600 K": [0.61, 0.61, 0.65, 0.82], "900 K": [0.68, 0.68, 0.71, 0.86]}, "seebeck_mass_in_electron_masses": {"300 K": [0.74, 0.76, 0.88, 1.2], "600 K": [0.88, 0.88, 0.94, 1.1], "900 K": [0.96, 0.96, 0.98, 1.0]}, "highest_power_factor_over_relaxation_time_1e10_W_per_m_K2_s": {"300 K": 5.8, "600 K": 17, "900 K": 30}, "doping_at_that_power_factor_per_cm3": {"300 K": 1e+20, "600 K": 3e+20, "900 K": 4e+20}, "seebeck_coefficient_at_that_power_factor_microvolt_per_K": {"300 K": 102, "600 K": 122, "900 K": 138}, "gap_of_these_bands_eV": 0.32}, "structure": {"cell": {"a": 19.987, "b": 4.003, "c": 7.179, "beta": 97.69}, "sites": [["Cu", "4i", 0.0456, 0, 0.1521], ["Cu", "4i", 0.2852, 0, 0.575], ["Ti", "4i", 0.3537, 0, 0.9393], ["Te", "4i", 0.0859, 0, 0.8317], ["Te", "4i", 0.2481, 0, 0.2117], ["Te", "4i", 0.4158, 0, 0.6369]], "relaxed_in": "r²SCAN", "starting_structure": "a measured one from the Crystallography Open Database"}, "ground_state": {"method": "r²SCAN", "program": "dft", "energy_above_hull_meV_per_atom": 0, "magnetic_order": "none"}, "notes_on_the_results": {"notes": ["The bands are r²SCAN's, corrected by a fit to HSE06's own levels at 48 k-points. Near the edges the fit misses a point that is left out of it by about 10 meV, on average.", "The bands have a gap of 0.32 eV, against next to no gap or overlap in r²SCAN with spin–orbit coupling. HSE06 was made self-consistent on a thin k-mesh, which can widen a narrow gap by about 0.05 eV.", "Within 0.3 eV of their top, the valence bands have maxima at Γ (one valley) and at a point near k = (0.48, 0, −0.1) (2 valleys, 0.25 eV lower). Here k is in the reciprocal axes of the conventional cell. Near the valence band's top the fit misses one of HSE06's own levels by 28 meV, so a valley there may be only the fit's, and the holes' masses and coefficients may be well off. Valleys with a barrier of under 15 meV between them count as one.", "If the real crystal has a gap, even HSE06 may leave it too narrow or closed, since the structure was relaxed without one, which can move the bonds that set it.", "The undoped crystal's own electrons and holes change the coefficient by 10 μV/K or more up to 10¹⁹ per cm³ at 600 K and up to 10²⁰ at 900 K, and the second set's often at heavier doping and lower temperature too. Those values hang on the gap, and on giving electrons and holes the same relaxation time.", "The remaining notes are on the crystal's structure and ground state.", "Spin–orbit coupling takes the ground state's density of states at the Fermi level from 0.03 to 0.06 per eV per atom."]}, "run_times": {"this_property": ["r²SCAN+SOC single point with band energies, 10 runs (12 atoms, 200 k-points): from 40 s (bands at 6 k-points) to 85 s (bands at 63 k-points) on 16 vCPUs (AMD EPYC), summing to 10 min.", "Gaussian-process model of a hybrid's correction to the bands, 4 runs: 1 to 2 s each on 4 vCPUs (AMD EPYC), summing to 7 s.", "HSE06+SOC single point with band energies, 6 runs (12 atoms, 15 k-points, light settings): from 74 s (bands at 6 k-points) to 87 s (bands at 9 k-points) on 32 vCPUs (AMD EPYC), summing to 8.2 min.", "BoltzTraP2, band interpolation and Boltzmann transport (12 atoms, 12 bands, 356 irreducible k-points): 23 s on 4 vCPUs (AMD EPYC).", "BoltzTraP2, band interpolation and search for valleys (12 atoms, 12 bands, 356 irreducible k-points): 11 s on 4 vCPUs (AMD EPYC).", "Together these used 7.2 vCPU-hours."]}}